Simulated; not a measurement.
{"series": "on amorphous SiO₂ with 4.1 OH per nm²: HY replaces a surface OH with Y, releasing H₂O", "what_changes": "the molecule HY", "about": "These values are gathered from the members' own records, and the series may have further members that aren't given here. A pair of members is compared in the methods that have both. The methods disagree on it if two put it in opposite orders, each by more than any stated margin, and it's otherwise too close to tell if one is within that margin. Signs are counted likewise. A percentage is null where the mean size is within the margin. Agreement between methods doesn't show that they're right.", "quantities": [{"quantity": "the barrier from the lowest earlier minimum on the surface to the saddle, in eV"}, {"quantity": "the largest rise on the whole way from the reactants to the products, any desorption included, in eV"}, {"quantity": "the saddle's energy from the gas, in eV"}, {"quantity": "the adsorption energy, in eV", "methods_and_checks": [{"for": ["CF₃COOH", "EtSH", "MeSO₃H"], "about": "Plane-wave PAW DFT on slabs in the DFT code, with no zero-point terms. A learned potential proposed the structures, r²SCAN+rVV10 converged them, and any other method is a single point on those. This sort of step hasn't been checked against measurements. Where 17 of our saddles' energies from the gas were set against experiments, mostly for small molecules on silicon and metals, r²SCAN+rVV10 was off by 0.38 eV on average (70% of their mean size), and too low in 16. On the same structures the error was 0.30 eV (55%) in rev-vdW-DF2, 0.28 eV (51%) in RPBE. RPBE has no dispersion term, so can put a state that dispersion binds, as it does a large adsorbed molecule, far too high. The methods' agreement is therefore also counted without it. A value “on a cluster” is a hybrid's on the slab, corrected to the named method on a cluster that is cut from it, and so isn't independent of that hybrid's."}, {"for": ["aniline"], "about": "Plane-wave PAW DFT on slabs in the DFT code, with no zero-point terms. A learned potential proposed the structures, r²SCAN+rVV10 converged them, and any other method is a single point on those. This sort of step hasn't been checked against measurements. Where 17 of our saddles' energies from the gas were set against experiments, mostly for small molecules on silicon and metals, r²SCAN+rVV10 was off by 0.38 eV on average (70% of their mean size), and too low in 16. On the same structures the error was 0.30 eV (55%) in rev-vdW-DF2, 0.28 eV (51%) in RPBE. RPBE has no dispersion term, so can put a state that dispersion binds, as it does a large adsorbed molecule, far too high. The methods' agreement is therefore also counted without it."}], "members": [{"member": "CF₃COOH", "note": "It lies at whichever site of one amorphous patch its own search chose, so a difference from another member can be that of their sites.", "r²SCAN+rVV10": -1.03, "CCSD(T) on a cluster": -1.0, "HSE06-D3(BJ)": -0.97, "rev-vdW-DF2": -0.92, "RPBE": -0.09, "ωB97M-V": -0.99}, {"member": "EtSH", "note": "It lies at whichever site of one amorphous patch its own search chose, so a difference from another member can be that of their sites.", "r²SCAN+rVV10": -0.76, "CCSD(T) on a cluster": -0.74, "HSE06-D3(BJ)": -0.86, "rev-vdW-DF2": -0.76, "RPBE": -0.13, "ωB97M-V": -0.74}, {"member": "MeSO₃H", "note": "It lies at whichever site of one amorphous patch its own search chose, so a difference from another member can be that of their sites.", "r²SCAN+rVV10": -1.13, "CCSD(T) on a cluster": -1.13, "HSE06-D3(BJ)": -1.21, "rev-vdW-DF2": -1.07, "RPBE": -0.27, "ωB97M-V": -1.13}, {"member": "aniline", "note": "Its own record lists a doubt. It lies at whichever site of one amorphous patch its own search chose, so a difference from another member can be that of their sites.", "r²SCAN+rVV10": -1.13, "HSE06-D3(BJ)": -1.16, "rev-vdW-DF2": -1.03, "RPBE": 0.15, "ωB97M-V": -1.17}], "agreement": {"margin": 0.03, "all methods but CCSD(T) on a cluster and RPBE": {"on_each_member's_sign": {"agree": 4, "disagree": 0}, "on_each_pair's_order": {"agree": 5, "disagree": 1}}, "all methods": {"on_each_member's_sign": {"agree": 3, "disagree": 1}, "on_each_pair's_order": {"agree": 2, "disagree": 4}}, "HSE06-D3(BJ) against r²SCAN+rVV10": {"on_each_member's_sign": {"agree": 4, "disagree": 0}, "on_each_pair's_order": {"agree": 5, "disagree": 0, "too_close_to_tell": 1}, "mean_difference": -0.0375, "mean_absolute_difference_as_percent_of_the_mean_size": 6.7, "mean_absolute_difference_in_changes_between_members_as_percent_of_their_mean_size": 43.8}, "rev-vdW-DF2 against r²SCAN+rVV10": {"on_each_member's_sign": {"agree": 4, "disagree": 0}, "on_each_pair's_order": {"agree": 5, "disagree": 0, "too_close_to_tell": 1}, "mean_difference": 0.0675, "mean_absolute_difference_as_percent_of_the_mean_size": 6.7, "mean_absolute_difference_in_changes_between_members_as_percent_of_their_mean_size": 30.6}, "ωB97M-V against r²SCAN+rVV10": {"on_each_member's_sign": {"agree": 4, "disagree": 0}, "on_each_pair's_order": {"agree": 5, "disagree": 0, "too_close_to_tell": 1}, "mean_difference": 0.005, "mean_absolute_difference_as_percent_of_the_mean_size": 2.5, "mean_absolute_difference_in_changes_between_members_as_percent_of_their_mean_size": 21.5}, "RPBE against r²SCAN+rVV10": {"on_each_member's_sign": {"agree": 3, "disagree": 1}, "on_each_pair's_order": {"agree": 2, "disagree": 3, "too_close_to_tell": 1}, "mean_difference": 0.927, "mean_absolute_difference_as_percent_of_the_mean_size": 91.6, "mean_absolute_difference_in_changes_between_members_as_percent_of_their_mean_size": 167.8}, "CCSD(T) on a cluster against r²SCAN+rVV10": {"on_each_member's_sign": {"agree": 3, "disagree": 0}, "on_each_pair's_order": {"agree": 3, "disagree": 0}, "mean_difference": 0.0167, "mean_absolute_difference_as_percent_of_the_mean_size": 1.7, "mean_absolute_difference_in_changes_between_members_as_percent_of_their_mean_size": 8.1}}}, {"quantity": "the reaction energy, in eV", "methods_and_checks": [{"for": ["CF₃COOH", "EtSH", "MeSO₃H"], "about": "Plane-wave PAW DFT on slabs in the DFT code, with no zero-point terms. A learned potential proposed the structures, r²SCAN+rVV10 converged them, and any other method is a single point on those. This sort of step hasn't been checked against measurements. Where 17 of our saddles' energies from the gas were set against experiments, mostly for small molecules on silicon and metals, r²SCAN+rVV10 was off by 0.38 eV on average (70% of their mean size), and too low in 16. On the same structures the error was 0.30 eV (55%) in rev-vdW-DF2, 0.28 eV (51%) in RPBE. RPBE has no dispersion term, so can put a state that dispersion binds, as it does a large adsorbed molecule, far too high. The methods' agreement is therefore also counted without it. A value “on a cluster” is a hybrid's on the slab, corrected to the named method on a cluster that is cut from it, and so isn't independent of that hybrid's."}, {"for": ["aniline"], "about": "Plane-wave PAW DFT on slabs in the DFT code, with no zero-point terms. A learned potential proposed the structures, r²SCAN+rVV10 converged them, and any other method is a single point on those. This sort of step hasn't been checked against measurements. Where 17 of our saddles' energies from the gas were set against experiments, mostly for small molecules on silicon and metals, r²SCAN+rVV10 was off by 0.38 eV on average (70% of their mean size), and too low in 16. On the same structures the error was 0.30 eV (55%) in rev-vdW-DF2, 0.28 eV (51%) in RPBE. RPBE has no dispersion term, so can put a state that dispersion binds, as it does a large adsorbed molecule, far too high. The methods' agreement is therefore also counted without it."}], "members": [{"member": "CF₃COOH", "note": "It lies at whichever site of one amorphous patch its own search chose, so a difference from another member can be that of their sites.", "r²SCAN+rVV10": -0.07, "HSE06-D3(BJ)": -0.09, "rev-vdW-DF2": -0.05, "RPBE": 0.26, "ωB97M-V": -0.08}, {"member": "EtSH", "note": "It lies at whichever site of one amorphous patch its own search chose, so a difference from another member can be that of their sites.", "r²SCAN+rVV10": 0.39, "HSE06-D3(BJ)": 0.23, "rev-vdW-DF2": 0.32, "RPBE": 0.55, "ωB97M-V": 0.37}, {"member": "MeSO₃H", "note": "In RPBE another of its products lies lower. It lies at whichever site of one amorphous patch its own search chose, so a difference from another member can be that of their sites.", "r²SCAN+rVV10": -0.46, "HSE06-D3(BJ)": -0.54, "rev-vdW-DF2": -0.4, "RPBE": 0.07, "ωB97M-V": -0.5}, {"member": "aniline", "note": "Its own record lists a doubt. In RPBE another of its products lies lower. It lies at whichever site of one amorphous patch its own search chose, so a difference from another member can be that of their sites.", "r²SCAN+rVV10": 0.16, "HSE06-D3(BJ)": 0.01, "rev-vdW-DF2": 0.15, "RPBE": 0.73, "ωB97M-V": 0.08}], "agreement": {"margin": 0.03, "all methods but RPBE": {"on_each_member's_sign": {"agree": 3, "disagree": 0, "too_close_to_tell": 1}, "on_each_pair's_order": {"agree": 6, "disagree": 0}}, "all methods": {"on_each_member's_sign": {"agree": 1, "disagree": 2, "too_close_to_tell": 1}, "on_each_pair's_order": {"agree": 5, "disagree": 1}}, "HSE06-D3(BJ) against r²SCAN+rVV10": {"on_each_member's_sign": {"agree": 3, "disagree": 0, "too_close_to_tell": 1}, "on_each_pair's_order": {"agree": 6, "disagree": 0}, "mean_difference": -0.103, "mean_absolute_difference_as_percent_of_the_mean_size": 38.0, "mean_absolute_difference_in_changes_between_members_as_percent_of_their_mean_size": 17.6}, "rev-vdW-DF2 against r²SCAN+rVV10": {"on_each_member's_sign": {"agree": 4, "disagree": 0}, "on_each_pair's_order": {"agree": 6, "disagree": 0}, "mean_difference": 0.0, "mean_absolute_difference_as_percent_of_the_mean_size": 14.8, "mean_absolute_difference_in_changes_between_members_as_percent_of_their_mean_size": 15.1}, "ωB97M-V against r²SCAN+rVV10": {"on_each_member's_sign": {"agree": 4, "disagree": 0}, "on_each_pair's_order": {"agree": 6, "disagree": 0}, "mean_difference": -0.0375, "mean_absolute_difference_as_percent_of_the_mean_size": 13.9, "mean_absolute_difference_in_changes_between_members_as_percent_of_their_mean_size": 8.3}, "RPBE against r²SCAN+rVV10": {"on_each_member's_sign": {"agree": 2, "disagree": 2}, "on_each_pair's_order": {"agree": 5, "disagree": 1}, "mean_difference": 0.398, "mean_absolute_difference_as_percent_of_the_mean_size": 147.2, "mean_absolute_difference_in_changes_between_members_as_percent_of_their_mean_size": 51.4}}}]}